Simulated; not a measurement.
{"formula": "NbOI2", "space_group": "C2", "property": "effective masses", "method": {"name": "r²SCAN+rVV10 without spin–orbit coupling or phonons, as the bare bands' conductivity masses, averaged over each edge's carriers at 300 K", "program": "The DFT code and BoltzTraP2 26.3.1", "known_error": "In our tests against HSE06 with spin–orbit coupling, r²SCAN's mean masses were 8% off for the electrons of 12 semiconductors and 13% off for the holes of nine, which were mostly too light."}, "notes": ["The layers lie in the bc plane.", "A carrier's mass is the harmonic mean over directions.", "The distance to the next band is the least at one k-point, among the states within 0.1 eV of the edge.", "Spin–orbit coupling on its heavy atoms can change the masses markedly.", "Coordinates of k are in the reciprocal axes of the conventional cell."], "caution": "The crystal's structure or ground state is in some doubt; see the notes after the results.", "structure": {"cell": {"a": 15.341, "b": 3.898, "c": 7.527, "beta": 105.36}, "sites": [["Nb", "4c", 0.0005, 0, 0.2924], ["O", "4c", 0.0008, 0.4703, 0.2877], ["I", "4c", 0.1275, 0.9622, 0.0677], ["I", "4c", 0.1546, 0.9665, 0.5856]], "relaxed_in": "r²SCAN+rVV10", "starting_structure": "a calculated one from the Materials Project"}, "values": {"electron_mass_mₑ": 0.87, "electron_masses_by_direction_mₑ": {"along b": 0.47, "along c": 0.8, "normal to the bc plane": 12}, "electron_mass_within_layers_mₑ": 0.59, "electron_density_of_states_mass_mₑ": 2.1, "effective_density_of_conduction_states_at_300_K_per_cm3": 7.5e+19, "conduction_bottom_at": "zone-boundary point k = (1, 0, −0.5)", "distance_to_the_next_conduction_band_eV": 0.24, "hole_mass_mₑ": 2.5, "hole_masses_by_direction_mₑ": {"along c": 1.2, "normal to the bc plane": 3.1, "along b": 30}, "hole_mass_within_layers_mₑ": 2.2, "hole_density_of_states_mass_mₑ": 5.0, "effective_density_of_valence_states_at_300_K_per_cm3": 2.8e+20, "valence_top_at": "zone-boundary point k = (1, 0, 0)", "distance_to_the_next_valence_band_eV": 0.09}, "ground_state": {"method": "r²SCAN+rVV10", "program": "dft", "energy_above_hull_meV_per_atom": 0, "magnetic_order": "none"}, "notes_on_the_results": {"notes": ["The remaining notes are on the crystal's structure and ground state.", "At its size, the gap in r²SCAN+rVV10 is typically 20 to 40% too narrow, by our tests, and can be under half the real one."]}, "run_times": {"this_property": ["r²SCAN+rVV10 single point with band energies, 5 runs (8 atoms, 48 k-points): from 9 s (bands at 80 k-points) to 21 s (bands at 320 k-points) on 16 vCPUs (AMD EPYC), summing to 86 s.", "r²SCAN+rVV10 single point with band energies (8 atoms, 48 k-points, bands at 1 k-point): 12 s on 4 vCPUs (AMD EPYC).", "BoltzTraP2, band interpolation and Boltzmann transport (8 atoms, 4 bands, 589 irreducible k-points): 8 s on 4 vCPUs (AMD EPYC).", "Together these used 24 vCPU-minutes."]}}